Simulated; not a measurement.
{"formula": "LaAg2O4", "space_group": "I4_1/a", "property": "electric field gradients and quadrupole couplings", "method": {"name": "r²SCAN", "program": "dft", "known_error": "In our tests on 74 crystals, none a known magnet or with a U, 83 quadrupole couplings lay typically 10% from the measured ones, but small ones can be far off, and in four salts with nearly degenerate d orbitals Fe's Mössbauer splittings were mostly 1.6 to 3 times too large."}, "notes": ["The gradients are for atoms at rest. Vzz is the tensor's principal value of largest size. A coupling is the size of eQVzz/h, for the isotope's tabulated quadrupole moment Q (Stone, IAEA, INDC(NDS)-0833, 2021).", "The remaining notes are on the crystal's structure and ground state.", "r²SCAN can choose the wrong magnetic order, or give one to a crystal that really has none."], "caution": "Some of these results are doubtful; see the notes after them.", "values": {"sites": {"La": {"Vzz_1e21_V_per_m2": 2.23, "asymmetry": 0.64, "Vzz_axis": "at right angles to c", "isotope": "139La", "quadrupole_coupling_size_MHz": 11.1, "highest_NQR_line_MHz": 2.28}, "Ag": {"Vzz_1e21_V_per_m2": 5.85, "asymmetry": 0.83}, "O": {"Vzz_1e21_V_per_m2": 10.2, "asymmetry": 0.93, "isotope": "17O", "quadrupole_coupling_size_MHz": 6.32, "highest_NQR_line_MHz": 1.69}}}, "structure": {"origin_choice": 2, "cell": {"a": 6.103, "c": 10.373}, "sites": [["La", "4a", 0, 0.25, 0.125], ["Ag", "8d", 0, 0, 0.5], ["O", "16f", 0.1484, 0.0495, 0.3217]], "relaxed_in": "r²SCAN", "starting_structure": "a guess, made by putting other elements into a known structure and scaling its cell"}, "ground_state": {"method": "r²SCAN", "program": "dft", "energy_above_hull_meV_per_atom": 0, "magnetic_order": "antiferromagnetic"}, "notes_on_the_results": {"notes": ["The gradients are those of the magnetic state, whose order, uneven filling of the orbitals or slight distortion can give a site a gradient or an asymmetry that the structure's symmetry forbids. Where it makes a site's atoms differ, the largest is given. Vzz runs from −2.40 to +5.85 at Ag and from −10.2 to +10.2 at O. An NQR line leaves out the hyperfine field of that order, which would split it.", "Where the asymmetry is near 1, Vzz's sign and axis say little.", "The remaining notes are on the crystal's structure and ground state.", "In its magnetic order, a distortion strains the crystal by up to 2.1% and shifts atoms by up to 0.07 Å, which is averaged out in the structure that is given.", "Without a U, the gap in r²SCAN of a compound with moments on an open d shell can be several times too narrow."]}, "run_times": {"this_property": ["r²SCAN single point with electric field gradients (14 atoms, 192 k-points, spin-polarised): 37 s on 16 vCPUs (Intel Xeon)."]}}